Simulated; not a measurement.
{"formula": "CuP2", "space_group": "P2_1/c", "property": "relaxed structure and ground state", "method": {"name": "r²SCAN", "program": "ABINIT 10.8.3", "in_general": "The crystal is relaxed with density functional theory in ABINIT, a plane-wave PAW code, using r²SCAN, a meta-GGA functional, with spin. DFT starts from a learned potential's guess (PET-MAD or PET-OMat) where that lies near the starting structure, and from the starting structure too where the guess goes far. A few collinear magnetic orders are tried wherever a moment survives, and the relaxation keeps the starting symmetry unless such an order lowers it. All this is at 0 K, for perfectly ordered crystals, without zero-point energy, spin–orbit coupling, a Hubbard U or long-range dispersion forces. ABINIT's PAW files are the JTH set, which was made with PBE."}, "values": {"volume_Å3_per_atom": 16.01, "density_g_per_cm3": 4.34, "formation_energy_eV_per_atom": -0.168, "band_gap_eV": 1.02, "least_direct_gap_eV": 1.03, "magnetic_order": "none"}, "structure": {"cell": {"a": 5.772, "b": 4.796, "c": 7.513, "beta": 112.51}, "sites": [["Cu", "4e", 0.1459, 0.0401, 0.42], ["P", "4e", 0.2451, 0.72, 0.6998], ["P", "4e", 0.4073, 0.1161, 0.0807]], "relaxed_in": "r²SCAN", "starting_structure": "a measured one from the Crystallography Open Database", "before_relaxation": {"space_group": "P2_1/c", "cell": {"a": 5.802, "b": 4.807, "c": 7.525, "beta": 112.68}, "sites": [["Cu", "4e", 0.1435, 0.0395, 0.4158], ["P", "4e", 0.2493, 0.7212, 0.6989], ["P", "4e", 0.4066, 0.1147, 0.0805]]}}, "measured": ["Measured at an unlisted temperature: a = 5.802 Å, b = 4.807 Å, c = 7.525 Å and β = 112.68° (Acta Chemica Scandinavica 19, 229, 1965; COD 1541349). The relaxed volume is 0.8% smaller. In the measured cell, the relaxed fractional coordinates put every atom within 0.03 Å of its measured place."], "notes_on_the_results": {"notes": ["Relaxed CuP₂: space group P2_1/c, 12 atoms in the primitive cell, 16.01 Å³ per atom, 4.34 g/cm³", "Neighbours: Cu has 4 P at 2.25 to 2.49 Å and 1 Cu at 2.45 Å [CuP₄, with angles of 96 to 120°; 1 more P at 3.29 Å]. P1 has 2 P at 2.20 and 2.22 Å and 3 Cu (1 at 2.31, 1 at 2.38 and 1 at 2.49 Å). P2 has 3 P (2 at 2.20 and 1 at 2.22 Å) and 1 Cu at 2.25 Å.", "Formation energy: −0.168 eV per atom, from fcc Cu (space group Fm-3m) and black P (space group Cmce; measured enthalpies start from red P or else from white P, which lies higher).", "Magnetism: no moments survive from a start with parallel spins.", "Band gap (r²SCAN): 1.02 eV, indirect, from a point near k = (0.02, 0, −0.23) to a point near k = (0.07, 0, 0.19). At their nearest, the two edges' k-points lie 0.10 Å⁻¹ apart. The least direct gap is 1.03 eV, at a point near k = (0, 0, 0.2). Here k is in the reciprocal axes of the conventional cell."]}, "run_times": {"this_calculation": ["ABINIT, r²SCAN single point, 2 runs (12 atoms): 3.4 min (120 k-points) and 3.6 min (24 k-points, spin-polarised, light settings) on 16 vCPUs (AMD EPYC).", "The learned potential PET-OMat, finite-difference Hessian to precondition DFT's relaxation, 2 runs (12 atoms): 9 to 12 s each on 4 vCPUs.", "ABINIT, r²SCAN relaxation, 2 runs (12 atoms): 4.6 min (24 k-points, 3 steps) and 5.2 min (120 k-points, 2 steps) on 16 vCPUs (AMD EPYC).", "ABINIT, r²SCAN single point with band energies (12 atoms, 48 k-points, bands at 207 k-points): 5.4 min on 16 vCPUs (AMD EPYC).", "Together these used 5.9 vCPU-hours."]}}